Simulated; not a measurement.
{"formula": "Ag4GeO4", "space_group": "P-1", "property": "orbital make-up of the electronic states", "method": {"name": "r²SCAN, with Löwdin's projections of the states", "program": "our DFT code", "known_error": "In our tests on 61 crystals, our DFT code and VASP agreed within 0.05 eV on a centre and 1 point on a share nine times in ten, but another choice of orbitals often changes a share by 10 to 60% of itself, and typically moves a centre by 0.1 eV, or by 0.3 for an early metal's d and 0.7 for a metal's p."}, "notes": ["Our DFT code projects the states on free atoms' orbitals, made orthogonal by Löwdin's method, and our own script averages over energy, so counts and shares are approximate.", "A shell's centre is the mean energy of the middle 80% of its filled states, over all its element's atoms, and its marks are the means around their 10% and 90% points. Its count includes its share of the bonds, so a formally empty shell has one too.", "What a shell has below the lowest energy that is counted, as in the 2s bands of N, O and F, is left out, so its count can be short.", "Energies are from the valence-band top, and states are counted down to −12 eV, or −17 for Ge 4s. A shell may have gaps between its marks, so its centre is a mean and needn't be a level. Weight in a distant band can pull a mark far out, and the centre too.", "The shares of the highest filled and the lowest empty state are means over any states that are degenerate with them. Those within 0.3 eV can differ, since a flatter band nearby can outweigh that state.", "The remaining notes are on the crystal's structure and ground state.", "A real form can lie above another if it is made at high pressure or temperature. DFT can also misrank two forms, as r²SCAN puts rutile above anatase, and hcp Co above bcc.", "r²SCAN puts Cu's and Ag's filled d levels too high, so such a compound's gap is typically 0.8 to 1.5 eV too narrow, and can close."], "caution": "Some of these results are doubtful; see the notes after them.", "structure": {"cell": {"a": 6.475, "b": 8.466, "c": 10.089, "alpha": 107.22, "beta": 93.4, "gamma": 95.39}, "sites": [["Ag", "2i", 0.0191, 0.0161, 0.2485], ["Ag", "2i", 0.0509, 0.4227, 0.8603], ["Ag", "2i", 0.0892, 0.3634, 0.3703], ["Ag", "2i", 0.2273, 0.8226, 0.9143], ["Ag", "2i", 0.3229, 0.1823, 0.5268], ["Ag", "2i", 0.4128, 0.6016, 0.6686], ["Ag", "2i", 0.4436, 0.6525, 0.1618], ["Ag", "2i", 0.48, 0.9649, 0.7439], ["Ge", "2i", 0.199, 0.7699, 0.4412], ["Ge", "2i", 0.2771, 0.2483, 0.0603], ["O", "2i", 0.0478, 0.347, 0.5786], ["O", "2i", 0.0824, 0.355, 0.1543], ["O", "2i", 0.2214, 0.9519, 0.5868], ["O", "2i", 0.2222, 0.2203, 0.8826], ["O", "2i", 0.2422, 0.8248, 0.2898], ["O", "2i", 0.2802, 0.0578, 0.0984], ["O", "2i", 0.3866, 0.6385, 0.4661], ["O", "2i", 0.4801, 0.6243, 0.8881]], "relaxed_in": "r²SCAN", "starting_structure": "a measured one from the Crystallography Open Database"}, "values": {"filled_shells": {"Ag 4d": {"electrons_per_atom": 9.8, "centre_eV": -2.65, "lower_mark_eV": -4.4, "upper_mark_eV": -1.2}, "Ge 4s": {"electrons_per_atom": 0.5, "centre_eV": -8.0, "lower_mark_eV": -8.2, "upper_mark_eV": -5.6}, "Ge 4p": {"electrons_per_atom": 1.0, "centre_eV": -5.09, "lower_mark_eV": -6.1, "upper_mark_eV": -1.7}, "O 2p": {"electrons_per_atom": 5.1, "centre_eV": -3.69, "lower_mark_eV": -6.3, "upper_mark_eV": -0.8}}, "shares_within_0.3_eV_of_the_valence_band_top_percent": {"Ag 4d": 51, "O 2p": 44, "the rest": 5}, "shares_within_0.3_eV_of_the_conduction_band_bottom_percent": {"Ag 4d": 27, "O 2p": 18, "Ge 4s": 3, "Ge 4p": 1, "the rest": 51}, "shares_of_the_highest_filled_state_percent": {"Ag 4d": 51, "O 2p": 44, "the rest": 5}, "shares_of_the_lowest_empty_state_percent": {"Ag 4d": 30, "O 2p": 14, "Ge 4s": 3, "Ge 4p": 1, "the rest": 51}}, "ground_state": {"method": "r²SCAN", "program": "our DFT code", "energy_above_hull_meV_per_atom": 17, "magnetic_order": "none"}, "notes_on_the_results": {"notes": ["The rest of the states lies in shells that aren't named, such as most elements' outer s, or in no orbital, as between the atoms. At the conduction-band bottom it is so large that the named shells are a poor description. Most metals' empty p shells aren't projected on, so their neighbours' counts and shares take in part of that weight.", "The remaining notes are on the crystal's structure and ground state.", "The crystal lies 17 meV per atom above another structure of this formula, one built by analogy in space group P4_2/n."]}, "run_times": {"this_property": ["Our DFT code, r²SCAN single point with density of states (36 atoms, 60 k-points, 378-point k-mesh for the density of states): 4.7 min on 16 vCPUs (AMD EPYC)."]}}